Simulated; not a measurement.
{"subject": "Diffusion of one Re adatom on W(211)", "series": ["Adatoms on W(211), in which the adatom changes", "Re adatoms on metals' bcc (211) faces, in which the substrate's metal changes"], "substrate": "The cell has W₈₄ and one adatom, in 10.93 × 13.38 Å at 90°, and is 23.1 Å high. It was cut from the bcc crystal (a = 3.154 Å in PBEsol), with close-packed rows along x, and its lowest 36 atoms are held. The clean slab was relaxed in each semilocal method, also from one random shake, which found nothing lower by over 0.02 eV. No other reconstruction was tried, whatever the real face does.", "method": {"PBEsol": "Plane-wave PAW in the DFT code, with a cutoff of 420 eV (the middle of a smooth one), 3 × 3 k-points centred on Γ, Gaussian smearing of 0.15 eV extrapolated to zero, and a dipole correction. Sites and saddles were run without spin, unless a test of each found a lower magnetic state. Each site and saddle is converged to 0.03 eV/Å on DFT's own forces, and each saddle's DFT curvature along its path is negative or nearly zero, unless a doubt says otherwise. Forces had an SCF tolerance of 1e-6 eV an atom, which is looser than the default. Each energy had the default, and the program's search for lower electronic states. In a magnetic slab that search keeps the order of the slab's moments.", "r²SCAN+rVV10": "Converged in the same way at its own lattice constant (+0.2%), with a cutoff of 450 eV. Its points began at PBEsol's, and it had no search of its own for other sites or paths.", "RPBE": "Converged in the same way at its own lattice constant (+1.4%), with a cutoff of 420 eV. Its points began at PBEsol's, and it had no search of its own for other sites or paths.", "search": "The learned potential PET-MAD-S v1.6.0 and then PET-OMAD-S v1.0.0, corrected to this case's 40 PBEsol points, proposed the structures. From 9 unlike places it found 1 site and traced 2 paths between sites, and 3 exchanges with one surface atom, of which DFT followed the lowest if it came within about 0.6 eV of the hops. Every energy here is DFT's, but which sites a saddle joins, and the stability of each point in other directions, rest on that corrected potential. An exchange that DFT didn't follow can still end far below the adatom's lowest site.", "left_out": "The energies have no zero-point or thermal part, and no spin–orbit coupling. The cell is neutral, and the surface has no defects but those named."}, "known_errors": ["Against 87 measured barriers on flat faces, mostly of metals, r²SCAN+rVV10's median error is 26% (0.08 eV), more often too high than too low, which misses our mark of 20%. Between cases that share an adatom or a substrate and differ by over 0.1 eV, it has the right order in 169 of 186 pairs, with a mean error of 47% of the mean difference. The measurements have errors too, and those of different laboratories sometimes differ severalfold. On the 67 that all three have, the median errors are 25% in r²SCAN+rVV10, 26% in PBEsol and 19% in RPBE.", "Against 26 measured adsorption energies of metal atoms, nearly all on metals, r²SCAN+rVV10's median error is 26% (0.53 eV; always guessing the measured median gives 15%), and it binds too strongly in 21. That misses our mark of 10%.", "A harder search from other starts, begun on another potential, was made for 24 random cases of this sort. It changed none of 31 barriers by over 0.03 eV, and 2 more had a value in only one of the searches. Rearranged structures are only met by chance, and it met one over 0.1 eV below the usual search's lowest in 1 of those cases. In one its lowest site was 1.6 eV (20%) higher.", "In 15 random cases on flat metals, two more layers with a finer k-mesh and more vacuum changed barriers by a mean of 0.01 eV (2% of their mean size) and at most 0.03 eV, and adsorption energies by a mean of 0.04 eV (1% or less of their mean size) and at most 0.14 eV. In 1 case the larger cell gave no barrier. In one more the two cells' lowest sites were unlike structures, 2.8 eV apart.", "In 11 random cases on flat metals, a wider cell changed barriers by a mean of 0.01 eV (3% of their mean size) and at most 0.07 eV, and adsorption energies by a mean of 0.04 eV (1% of their mean size) and at most 0.11 eV. In one more the two cells' lowest sites were unlike structures, 1.1 eV apart."], "meanings": "An adsorption energy is from the clean slab and the free atom, and is negative where the atom binds. A barrier for hopping is the highest saddle on the lowest route that was found from the adatom's lowest site to a copy of it, less that site's energy. A structure counts as rearranged, and not as a site, if an atom of the slab has left its place, or if the adatom lies over 2 Å below where it would touch the slab from above (by covalent radii).", "doubts": ["Some of these results are doubtful; see the notes after them."], "energies_eV": {"barrier for hopping, in the easiest direction": {"PBEsol": 0.917, "r²SCAN+rVV10": 0.951, "RPBE": 0.882}, "adsorption energy": {"PBEsol": -7.963, "r²SCAN+rVV10": -7.142, "RPBE": -6.386}}, "not_found": ["PBEsol has no barrier for hopping in any other direction, as it didn't converge on a saddle at the top of the path."], "agreement_between_methods": ["The barrier for hopping spans 0.069 eV among these 3 methods, or 8% of their mean size.", "The adsorption energy spans 1.577 eV among these 3 methods, or 22% of their mean size.", "They agree on the sign of each energy that more than one of them gives."], "rates_per_second": {"about": "At 25, 100, 250 and 400 °C, for crossing one copy of that saddle from the site that its barrier counts from, by transition-state theory with no tunnelling or recrossing. Every method takes PBEsol's prefactors, which treat the adatom alone, on a held slab, as a quantum harmonic oscillator. The prefactors haven't been checked against measurements, and an error of 0.1 eV in a barrier changes a rate 49-fold at 25 °C and 5.6-fold at 400 °C.", "hopping, in the easiest direction": {"prefactor": "2.1e12, 2.1e12, 2.1e12, 2.1e12 (from vibrations of 2.0, 2.5 and 5.2 THz at the site, and 2.4 and 5.1 THz across the saddle)", "PBEsol": "6.7e-4, 8.7e-1, 3.1e3, 2.9e5", "r²SCAN+rVV10": "1.8e-4, 3.0e-1, 1.4e3, 1.6e5", "RPBE": "2.6e-3, 2.6e0, 6.7e3, 5.2e5", "fastest_over_slowest": "15, 8.5, 4.6, 3.3"}}, "routes_in_PBEsol": {"barrier for hopping, in the easiest direction": "The route runs along the close-packed rows. On the corrected potential the route has 1 move, of 2.7 Å, and advances by (-2.7, 0.0) Å."}, "sites_and_saddles_in_PBEsol": {"lowest site": {"nearest_neighbours_A": "1 W at 2.38, 2 W at 2.62", "height_over_the_clean_slab's_outermost_atom_A": 1.06, "most_displaced_atom_of_the_slab": "W, by 0.11 Å", "adatom's_Bader_charge_e": -0.58, "adatom's_Hirshfeld_moment_muB": 0.0, "change_in_the_work_function_eV": 0.0, "atoms_around_the_adatom_A": "Re 0.00 0.00 0.00; W 0.78 0.00 -2.25; W -1.02 2.19 -1.01; W -1.02 -2.19 -1.01; W -2.01 0.00 -2.13; W 1.70 2.18 -1.02; W 1.70 -2.18 -1.02; W 3.48 0.00 -2.17; W -0.21 2.24 -3.46; W -0.21 -2.24 -3.46"}, "saddle of the hop in the easiest direction": {"energy_over_the_lowest_site_eV": 0.917, "nearest_neighbours_A": "1 W at 2.36, 1 W at 2.55, 1 W at 2.56", "height_over_the_clean_slab's_outermost_atom_A": 1.07, "most_displaced_atom_of_the_slab": "W, by 0.17 Å", "adatom's_Bader_charge_e": -0.54, "adatom's_Hirshfeld_moment_muB": 0.0, "change_in_the_work_function_eV": 0.04, "adatom's_rough_share_of_the_motion_along_the_path": 0.92, "atoms_around_the_adatom_A": "Re 0.00 0.00 0.00; W -0.39 0.00 -2.33; W 0.64 -2.25 -1.01; W 0.64 2.26 -1.01; W 2.38 0.00 -2.12; W -2.09 -2.20 -1.04; W -2.09 2.20 -1.04; W -3.10 0.00 -2.15; W 3.33 -2.24 -1.04; W 3.33 2.24 -1.04"}}, "clean_surface": {"work_function_eV": {"PBEsol": 4.35, "r²SCAN+rVV10": 4.4, "RPBE": 4.12}, "top_layer's_d_band_centre_from_the_Fermi_level_eV": {"PBEsol": {"W": -0.02}}, "largest_Hirshfeld_moment_of_an_atom_muB": {"PBEsol": 0.0, "r²SCAN+rVV10": 0.44, "RPBE": 0.0}}, "free_atom": {"moment_muB": {"PBEsol": 5.0, "r²SCAN+rVV10": 5.0, "RPBE": 5.0}}, "notes_on_the_results": {"doubts": ["For the lowest site and clean slab, the program warned in r²SCAN+rVV10 that it couldn't confirm the electronic state as the lowest.", "The clean slab is magnetic in r²SCAN+rVV10 (up to 0.44 μB on an atom), but not in PBEsol and RPBE. That magnetism may be an error of the functional, which its values then carry."]}, "run_times": ["r²SCAN+rVV10 relaxation of a bulk metal in the DFT code (1 atoms): 9 s on 8 vCPUs (AMD EPYC).", "r²SCAN+rVV10 relaxation of a clean slab (84 atoms): 4,214 s on 16 vCPUs (AMD EPYC).", "PBEsol relaxation of a bulk metal in the DFT code (1 atoms): 8 s on 8 vCPUs (AMD EPYC).", "PBEsol relaxation of a clean slab, 2 runs (84 atoms): 179 to 301 s each on 16 vCPUs (AMD EPYC).", "search for sites and paths on the learned potential PET-MAD-S v1.6.0 (85 atoms): 864 s on 8 vCPUs (AMD EPYC).", "PBEsol single points that steer the search in the DFT code, 6 runs (85 atoms): 90 to 743 s each on 16 vCPUs (AMD EPYC).", "search for sites and paths on the learned potential PET-OMAD-S v1.0.0, corrected to the DFT points so far, 7 runs (85 atoms): 59 to 2,126 s each on 8 vCPUs (AMD EPYC, Intel Xeon).", "PBEsol points that settle a minimum, and its search for lower states, in the DFT code, 2 runs (85 atoms): 329 to 427 s each on 16 vCPUs (AMD EPYC).", "PBEsol points that settle a saddle, and its search for lower states, in the DFT code, 3 runs (85 atoms): 287 to 394 s each on 16 vCPUs (AMD EPYC).", "PBEsol single point of a clean slab, with the search for lower states, in the DFT code (84 atoms): 324 s on 16 vCPUs (AMD EPYC).", "PBEsol states of a free atom in the DFT code (1 atoms): 11 s on 8 vCPUs (AMD EPYC).", "PBEsol single points for the adatom's vibrations in the DFT code, 2 runs (85 atoms): 194 to 254 s each on 16 vCPUs (AMD EPYC).", "r²SCAN+rVV10 single point of a clean slab, with the search for lower states, in the DFT code (84 atoms): 3,521 s on 16 vCPUs (AMD EPYC).", "r²SCAN+rVV10 states of a free atom in the DFT code (1 atoms): 34 s on 8 vCPUs (AMD EPYC).", "r²SCAN+rVV10 points that settle a minimum, and its search for lower states, in the DFT code (85 atoms): 2,751 s on 16 vCPUs (AMD EPYC).", "r²SCAN+rVV10 points that settle a saddle, and its search for lower states, in the DFT code (85 atoms): 5,097 s on 16 vCPUs (AMD EPYC).", "RPBE relaxation of a bulk metal in the DFT code (1 atoms): 7 s on 8 vCPUs (AMD EPYC).", "RPBE relaxation of a clean slab, 2 runs (84 atoms): 270 to 388 s each on 16 vCPUs (AMD EPYC).", "RPBE single point of a clean slab, with the search for lower states, in the DFT code (84 atoms): 469 s on 16 vCPUs (AMD EPYC).", "RPBE states of a free atom in the DFT code (1 atoms): 10 s on 8 vCPUs (AMD EPYC).", "RPBE points that settle a minimum, and its search for lower states, in the DFT code (85 atoms): 613 s on 16 vCPUs (AMD EPYC).", "RPBE points that settle a saddle, and its search for lower states, in the DFT code (85 atoms): 380 s on 16 vCPUs (AMD EPYC)."]}